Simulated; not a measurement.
{"formula": "FrGdCdSe3", "space_group": "Cmcm", "property": "Mössbauer parameters", "of": {"nucleus": "155Gd"}, "method": {"name": "r²SCAN+rVV10", "program": "dft", "known_error": "In our tests its isomer shifts missed 17 measured ones by 0.02 mm/s on average, of a range of 0.7."}, "notes": ["The parameters are for atoms at rest. Velocities are for the γ ray of 86.5 keV. The coupling is eQVzz, for the ground level's tabulated quadrupole moment Q of +1270 mb (Stone, IAEA, INDC(NDS)-0833, 2021).", "The isomer shift is against a source in SmPd₃, from the density at the nucleus by a straight line that is fitted to the measured shifts of 17 sites. Thirteen of those sites are in closely related silicides, and none is in an oxide. In our tests on three metals, Vzz was 0.4 to 1.6 times the measured one.", "Spin–orbit coupling is left out, which can move the gradients at and beside Gd. In our tests it moved some heavy elements' by next to nothing, and Bi's in Bi₂Se₃ by over half.", "The gradients are those of the magnetic state, whose order, uneven filling of the orbitals or slight distortion can give a site a gradient or an asymmetry that the structure's symmetry forbids.", "The remaining notes are on the crystal's structure and ground state.", "Nearly all the compounds of Fr from which the hull is built are copies of like elements' compounds, so a missing competing phase is likelier than usual.", "The gap in r²SCAN+rVV10 is typically 20 to 30% too narrow, by our tests.", "With spin–orbit coupling a gap in r²SCAN+rVV10 is usually too narrow, so it needn't be nearer the real one than the gap without.", "r²SCAN+rVV10 can choose the wrong magnetic order, or give one to a crystal that really has none."], "caution": "The crystal's structure or ground state is in some doubt; see the notes after the results.", "structure": {"cell": {"a": 4.287, "b": 16.117, "c": 11.174}, "sites": [["Fr", "4c", 0, 0.2577, 0.25], ["Gd", "4a", 0, 0, 0], ["Cd", "4c", 0, 0.5425, 0.25], ["Se", "4c", 0, 0.9426, 0.25], ["Se", "8f", 0, 0.3807, 0.5456]], "relaxed_in": "r²SCAN+rVV10", "starting_structure": "a guess, made by putting other elements into another crystal's structure, with its cell estimated from like compounds, by learned potentials and a fit to DFT's volumes"}, "values": {"sites": {"Gd": {"isomer_shift_mm_per_s": 0.53, "quadrupole_coupling_mm_per_s": 3.15, "Vzz_1e21_V_per_m2": 7.15, "asymmetry": 0.5, "Vzz_axis": "along c"}}}, "ground_state": {"method": "r²SCAN+rVV10", "program": "dft", "energy_above_hull_meV_per_atom": 0, "magnetic_order": "antiferromagnetic"}, "notes_on_the_results": {"notes": ["No hyperfine field is given, since in our tests at Eu and Gd its contact part was 3 to 8 times the whole measured field.", "The remaining notes are on the crystal's structure and ground state.", "The ground state's band edges weren't searched for again with spin–orbit coupling, so its gap with that may be too wide."]}, "run_times": {"this_property": ["r²SCAN+rVV10 single point with electric field gradients (24 atoms, 72 k-points, spin-polarised): 5.0 min on 16 vCPUs (Intel Xeon)."]}}